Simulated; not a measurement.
{"compound": "Mn(CO)5Cl", "formula": "C5ClMnO5", "g_per_mol": 230.4, "ligands_with_charges_guessed_from_their_bond_lengths": {"CO": "[C-]#[O+], bound by 1 C", "Cl": "[Cl-], bound by 1 Cl"}, "crystal": "The start is a measured structure (Greene and Bryan, 1971, Journal of the Chemical Society A: Inorganic, Physical, Theoretical (1966-1971) 1971 1559; COD 1527435). As it's used here, it's in Pnma and is made of molecules, with 4 C5ClMnO5 in a primitive cell.", "method": "Plane-wave PAW DFT in VASP 6.6.1, at 520 eV, without spin–orbit coupling. rev-vdW-DF2 relaxed the crystal, with its cell and in its starting symmetry unless a mode at Γ proved clearly unstable, and the free molecule. r²SCAN-D4, r²SCAN+rVV10 and, in all but the dearest crystals, PBE0-D4 are single points on those structures. The compound is taken to stay this crystal and to evaporate whole: melting, other crystal forms, the loss of a ligand and decomposition weren't calculated, so a value doesn't show that it can be sublimed. Each molecule is in a cube that keeps it over 9 Å from its images, with a dipole correction. The crystal's k-mesh is 3×2×2 for its energies, in a primitive cell of 5.9×11.2×11.4 Å. PBE0's exact exchange is cut off at 7 Å in both phases. No larger or smaller molecule was tried in the vapour. Every method shares rev-vdW-DF2's harmonic vibrations. The crystal has no thermal expansion or disorder, which overstates the entropy of sublimation and the pressure. The gas is ideal, with one conformer and any mirror image. Above its melting point the real pressure is the liquid's, which is lower. The vibrations come from finite differences, of 0.015 Å in the gas and 0.015 Å in the crystal, in a cell of 96 atoms at one k-point, with Phonopy and no dipole–dipole correction. Imaginary modes count as real, and none as under 8 cm⁻¹.", "known_errors": ["In a check against measurements, rev-vdW-DF2 met our marks for enthalpies and temperatures, but missed our mark for changes between like compounds. They're mostly halides, carbonyls, cyclopentadienyls and β-diketonates, with no amide or alkoxide. Some vibrations, single points and gases' shapes were redone after its first scores.", "On 69 measured crystals the enthalpy's mean error was 13% in rev-vdW-DF2, 13% in r²SCAN-D4, 19% in r²SCAN+rVV10 and 11% in PBE0-D4, with biases of +8%, +3%, +17% and +3%. Part of that is the measurements', as two of one compound differ by 13% on average, in the 39 that have several. In rev-vdW-DF2 the change between 92 like pairs was off by 14 kJ/mol (81% of its mean size), with the right sign in 40 of the 53 changes of 10 kJ/mol or more.", "On 29, the kelvins at which a measured pressure is reached were off by 8%, 12%, 8% and 12%, in that order of methods, and the pressures by a mean 1.0, 1.6, 1.0 and 1.7 powers of ten. For the 16 metal-organics, hypothetical packings included, log10 of the calculated pressure over the measured one averaged +1.2, +1.9, +0.1 and +2.4, and 9 M(acac)3's entropies of sublimation were 12 to 20% too high, which r²SCAN+rVV10's high enthalpies offset.", "Hypothetical packings were off by 24% in 25 enthalpies and 15% in 6 temperatures, in rev-vdW-DF2. The worst temperature, ZrBr4's, was off by -44%.", "A second DFT program, our DFT code, repeated 44 early crystals' static energies on the same structures. It differed by a mean 1.5% in r²SCAN+rVV10, but was always lower in rev-vdW-DF2: by 4 to 7% for compounds with carbon, and by up to 18% for halides.", "In small crystals, 680 eV (six tested) or finer grids (five) moved the static energies by 0.6% at most. Another 3 Å on the least vacuum and the mesh's least repeat (eleven) moved them by up to 0.3%, or 2% in SbI3. A larger cell for the vibrations moved six crystals' entropies by up to 1.6%, and their lowest optical modes by up to 7%, but in 39 whose first cell had forces of over 0.04 eV/Å it moved the entropy by up to 6%, and in 17 of those a low mode by 10 to 58%. ", "For a random 30 early molecules of over 35 atoms, a longer search of the gas's shapes, from another seed, gained at most 0.6 kJ/mol (0.3% of the static energy). "], "spin": {"net_unpaired_electrons": "0", "about": "No other spin of the crystal's own molecule was calculated."}, "sublimation": [{"change": "Mn(CO)5Cl, crystal → Mn(CO)5Cl, gas", "static_energy_kJ_per_mol": {"rev-vdW-DF2": 81.9, "r²SCAN-D4": 86.4, "r²SCAN+rVV10": 95.7, "PBE0-D4": 87.9, "range": "13.8 kJ/mol, 16% of their mean size"}, "enthalpy_at_298_K_kJ_per_mol": {"rev-vdW-DF2": 77.0, "r²SCAN-D4": 81.5, "r²SCAN+rVV10": 90.7, "PBE0-D4": 82.9, "range": "13.7 kJ/mol, 17% of their mean size"}, "entropy_at_298_K_and_1_bar_J_per_mol_K": 202, "zero_point_change_kJ_per_mol": -3.4}], "vapour_pressure_over_the_crystal": {"°C": [-25, 25, 75], "log10_Pa": {"r²SCAN-D4": [-1.6, 1.3, 3.3], "r²SCAN+rVV10": [-3.5, -0.3, 2.0], "PBE0-D4": [-1.9, 1.0, 3.1]}, "K_at_which_it_is_133_Pa_(1_Torr)": {"rev-vdW-DF2": 299, "r²SCAN-D4": 316, "r²SCAN+rVV10": 352, "PBE0-D4": 322, "range": "53 K, 16% of their mean size"}}, "parts_of_the_first_static_energy_kJ_per_mol": {"parting_the_rigid_molecules_in_rev-vdW-DF2": 85.1, "their_relaxing_in_the_gas_in_rev-vdW-DF2": -3.2, "the_D4_term_of_r²SCAN-D4": 42.6, "the_D4_term_of_PBE0-D4": 79.2}, "in_rev-vdW-DF2": {"mean_bonds_Å": {"measured": {"Mn–Cl": 2.368, "Mn–C": 1.876}, "relaxed_crystal": {"Mn–Cl": 2.389, "Mn–C": 1.845}, "gas": {"Mn–Cl": 2.369, "Mn–C": 1.844}}, "crystal": {"density_g_per_cm3": 2.029, "short_contacts_between_molecules_Å": {"O···C": 3.1, "Cl···C": 3.51, "O···O": 3.03, "Mn···Cl": 4.19}, "lowest_optical_modes_at_Γ_cm-1": "34 36 40 45 47 51 54 58 61 63 66 66", "space_group": "Pnma", "hall_symbol": "-P 2ac 2n", "cell_Å_and_degrees": [11.439, 11.24, 5.868, 90.0, 90.0, 90.0], "fractional_sites": "Mn 0.3814 0.7500 0.9535; Cl 0.2577 0.7500 0.6256; O 0.2241 0.9399 0.1453; O 0.5357 0.7500 0.3571; O 0.5211 0.9461 0.7363; C 0.2841 0.8668 0.0738; C 0.4741 0.7500 0.2000; C 0.4690 0.8689 0.8158"}, "gas": {"Mn(CO)5Cl": {"search": "The learned potential OrbMol-v2 relaxed 32 shaken starts, with any groups turned, and no other isomer tried. DFT relaxed the shape that it has in the crystal's start, and the potential's lowest. They ended within 0.3 kJ/mol.", "ligand_atoms_at_bonding_distance": "Mn has 5 C and 1 Cl", "dipole_D": 2.59, "symmetry_within_0.3_Å": {"symmetry_number": 4}, "lowest_modes_cm-1": "50 70 70 84 84 89 101 106 106 305 363 409", "structure_Å": "Mn -0.021 0.132 0.102; Cl 0.274 -1.731 -1.331; O 2.108 1.425 -1.579; O -2.092 1.002 -1.894; O -0.390 2.461 1.893; O 2.116 -1.155 1.777; O -2.084 -1.578 1.462; C 1.291 0.948 -0.923; C -1.303 0.687 -1.118; C -0.246 1.549 1.191; C 1.296 -0.646 1.149; C -1.298 -0.907 0.955"}}}, "run_times": ["r²SCAN single point on a molecule, to choose its spin, in VASP (12 atoms): 45 s on 16 vCPUs (Intel Xeon).", "rev-vdW-DF2 relaxation of a crystal and its cell in VASP (48 atoms): 598 s on 16 vCPUs (AMD EPYC).", "rev-vdW-DF2 force constants of a crystal by finite differences in VASP (96 atoms): 2,604 s on 16 vCPUs (AMD EPYC).", "phonons and free energies from the force constants, in Phonopy (48 atoms): 3 s on 4 vCPUs (AMD EPYC).", "single points on a crystal, up to r²SCAN+rVV10, in VASP (48 atoms): 243 s on 16 vCPUs (Intel Xeon).", "single points on a crystal, up to PBE0, in VASP (48 atoms): 3,782 s on 16 vCPUs (AMD EPYC).", "rev-vdW-DF2 single point on a molecule in its crystal's shape, in VASP (12 atoms): 102 s on 16 vCPUs (AMD EPYC).", "a search of a molecule's shapes, with the learned potential OrbMol-v2 (12 atoms): 34 s on 8 vCPUs (AMD EPYC).", "rev-vdW-DF2 relaxation of a molecule in VASP, 2 runs (12 atoms): 440 to 733 s each on 16 vCPUs (AMD EPYC).", "rev-vdW-DF2 force constants of a molecule by finite differences in VASP (12 atoms): 764 s on 16 vCPUs (AMD EPYC).", "single points on a molecule, up to r²SCAN+rVV10, in VASP (12 atoms): 156 s on 16 vCPUs (AMD EPYC).", "single points on a molecule, up to PBE0, in VASP (12 atoms): 134 s on 16 vCPUs (Intel Xeon)."]}